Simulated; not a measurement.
{"formula": "Ca2WMoO6", "space_group": "C2/m", "property": "magnetic ground state among collinear orders", "method": {"name": "r²SCAN+U (U = 3 eV on W and 2.7 eV on Mo)", "program": "dft", "known_error": "On oxides and halides with a U in our tests, it told rightly whether a magnet has a net moment or is an antiferromagnet in 158 of 184, missed measured ordered moments by 0.3 μB on average, and gave an order to 10 of 11 that really have none. Its competing phases and elements may have used any of our builds. Put on one zero, their energies agreed within 0.13 meV per atom in nine of ten, but about one magnetic run in fifty ended in another state."}, "notes": ["The moments are spins alone, and a site's is that within a sphere whose radius is about 0.4 of its atom's shortest bond. That holds only a third to three quarters of a 4d or 5d ion's spin.", "A label such as O1 counts that element's sites, in the structure's order.", "The values with spin–orbit coupling rest on a further run, with no atom moved and the spins started along c. All the others leave it out.", "The gap in r²SCAN+U may be too narrow, but a U on Mo or W can also open a gap in a crystal that is really a metal.", "The magnetic orders were compared without spin–orbit coupling, which is strong on W, and can change which is lowest."], "caution": "Some of these results are doubtful; see the notes after them.", "structure": {"cell": {"a": 9.555, "b": 5.643, "c": 5.609, "beta": 125.7}, "sites": [["Ca", "4i", 0.2508, 0, 0.7771], ["W", "2a", 0, 0, 0], ["Mo", "2d", 0, 0.5, 0.5], ["O", "4i", 0.2349, 0, 0.3418], ["O", "8j", 0.0609, 0.2445, 0.8172]], "relaxed_in": "r²SCAN+U (U = 3 eV on W and 2.7 eV on Mo)", "starting_structure": "a calculated one from the Alexandria database"}, "values": {"magnetic_order": "ferrimagnetic", "kind_of_order_is_decided_in_this_method": false, "net_moment_μB_per_formula_unit": 2.0, "magnetisation_T": 0.19, "site_moments_μB": {"W": -0.37, "Mo": 1.64, "O1": 0.03}, "with_spin_orbit": {"sizes_of_spin_moments_μB": {"W": 0.36, "Mo": 1.64}, "net_spin_moment_μB_per_formula_unit": 2.02}, "without_it_on_the_same_k_points": {"sizes_of_spin_moments_μB": {"W": 0.37, "Mo": 1.64}, "net_spin_moment_μB_per_formula_unit": 2.0}, "list_of_orders": [{"order": "spins opposed in 1/3 of the Mo–W pairs at 3.95 Å and all of the W–W pairs at 5.54 Å", "energy_meV_per_magnetic_atom": -16.0}, {"order": "spins opposed in 2/3 of the Mo–W pairs at 3.95 Å and all of the W–W pairs at 5.54 Å", "energy_meV_per_magnetic_atom": -15.7}, {"order": "spins opposed in 7/12 of the Mo–W pairs at 3.95 Å and half of the W–W pairs at 5.54 Å", "energy_meV_per_magnetic_atom": -14.0}, {"order": "the ground state's order (spins opposed in all of the Mo–W pairs at 3.95 Å and none of the W–W pairs at 5.54 Å)", "energy_meV_per_magnetic_atom": -11.9}, {"order": "parallel spins (0.5 μB on W)", "energy_meV_per_magnetic_atom": 0}]}, "ground_state": {"method": "r²SCAN+U", "program": "dft", "energy_above_hull_meV_per_atom": 45}, "notes_on_the_results": {"notes": ["By their coarse meshes of k-points, the list's energies can be several meV off.", "Another structure of this formula, one from the Materials Project in space group P2_1/c, lies 26 meV per atom below the crystal.", "The lowest calculated mixture of competing phases rests on the fitted energy of Mo, with which that metal's compounds are usually off by 0.1 eV for each of its atoms, and seldom by over 0.3. Alloys and other metal-rich compounds of Mo are left out in r²SCAN+U, and one of them might lower the mixture.", "The magnetic order is undecided, since the runs disagree on how the lowest states rank. One of them has opposed spins and no net moment, and the values are for another. Spins are opposed in all of the Mo–W pairs at 3.88 Å and in all at 3.98 Å. The pairs that O bridges at over 140° are Mo–O–W at 3.88 Å (146°) and 3.98 Å (153°), all opposed.", "This is the lowest state found from 16 collinear starts. The list's distances and energies, per W or Mo atom, are from rougher runs with fewer k-points, on the structure relaxed from parallel spins. With the two compared states relaxed and with the full k-points, this state lies 46 meV per W or Mo atom below parallel spins. The order that is lowest in the list has no final run to set against this one, so the pattern of the opposed spins is in doubt. The list leaves out further states, from −13.9 up.", "This order ends lower than in the list, after a relaxation that strains the crystal by up to 1.9% and shifts atoms by up to 0.05 Å.", "The electrons with a U may settle in several states, and this is the lowest that a search found in this cell."]}}